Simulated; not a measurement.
{"formula": "LaAg8Al4", "space_group": "I4/mmm", "property": "surface energy and work function", "of": {"face": "(1 0 0)", "terminations": ["Ag, with Ag at 0.63 Å and 4 Al at 0.90 Å beneath it as cut", "LaAg4, with Ag at 1.44 Å beneath it as cut"]}, "method": {"name": "r²SCAN on a slab", "program": "dft", "known_error": "In our r²SCAN tests, work functions were 0.2 eV too low on average and up to 0.7 (37 faces of 16 crystals), and five elements' mean surface energies within 21% of measurement; compounds' are untested."}, "notes": ["The surface stress is rough: in our test on one face of a metal, it went from 0.8 to 1.9 N/m with the mesh and the thickness.", "The cut breaks 21.9 Ag–Ag (2.87 to 3.37 Å), 15.9 Ag–Al (2.71 to 2.85 Å), 8.0 La–Al (3.57 Å) and 6.0 La–Ag (3.24 to 3.38 Å) bonds per nm², for the two new faces together.", "The slab's two sides differ, so its energy and stress are their means, and any pair of numbers is in the order of the terminations.", "The slab is bare and stoichiometric. A learned potential (PET-OMat) chose its cut and starting positions, from which r²SCAN relaxed it, with its middle held. A reconstruction may have been missed, and no other thickness was tried."], "caution": "Some of these results are doubtful; see the notes after them.", "values": {"mean_surface_energy_J_per_m2": 1.09, "work_function_eV": [4.48, 3.69], "mean_tensile_surface_stress_averaged_over_directions_N_per_m": 1.0, "outer_atoms_move_out_from_slab_middle_A": [{"Ag": -0.2}, {"La": 0.0, "Ag": {"least": -0.17, "greatest": -0.01}}]}, "structure": {"cell": {"a": 9.363, "c": 5.366}, "sites": [["La", "2a", 0, 0, 0], ["Ag", "8i", 0.3465, 0, 0], ["Ag", "8j", 0.2796, 0.5, 0], ["Al", "8f", 0.25, 0.25, 0.25]], "relaxed_in": "r²SCAN", "starting_structure": "a calculated one from the Open Quantum Materials Database", "slab": {"atoms": 39, "thickness_A": 14.0, "surface_cell": {"a": 5.37, "b": 9.36, "gamma": 90.0}}}, "ground_state": {"method": "r²SCAN", "program": "dft", "energy_above_hull_meV_per_atom": 0, "magnetic_order": "none"}, "notes_on_the_results": {"notes": ["Relaxing moves Ag atoms by up to 1.2 Å, so the values are of a face that has rearranged, and may no longer end as it was cut.", "Another cut of this face gives 1.15 J/m², as the mean of its two sides."]}, "run_times": {"this_property": ["The learned potential PET-OMat, first guess at the structure, which DFT may not use (13 atoms): 8 s on 4 vCPUs (AMD EPYC).", "The learned potential PET-OMat, screening and relaxations of candidate slabs, 3 runs (at most 112 atoms): from 58 s (1 face) to 4.0 min (12 faces) on 16 vCPUs, summing to 6.1 min.", "r²SCAN relaxation in a fixed cell, 2 runs (cell with vacuum): 39 s (39 atoms, 28 k-points, 5 steps) and 4.0 min (78 atoms, 16 k-points, 6 steps) on 16 vCPUs (AMD EPYC).", "r²SCAN relaxation in a fixed cell (39 atoms, 36 k-points, cell with vacuum, 4 steps): 5 s on one H100 GPU.", "r²SCAN single point (39 atoms, 66 k-points, cell with vacuum): 4 s on one H100 GPU.", "r²SCAN single point, 2 runs (13 atoms): 2.6 min (924 k-points) and 3.3 min (896 k-points) on 4 vCPUs (Intel Xeon).", "r²SCAN single point, 4 runs: from 36 s (13 atoms, 1,210 k-points) to 3.1 min (26 atoms, 504 k-points) on 16 vCPUs, summing to 7.9 min.", "r²SCAN relaxation in a fixed cell, 4 runs (cell with vacuum): from 27 s (26 atoms, 49 k-points, 5 steps) to 2.2 min (78 atoms, 18 k-points, 4 steps) on 16 vCPUs (AMD EPYC), summing to 3.7 min.", "r²SCAN single point, 6 runs: from 54 s (26 atoms, 121 k-points, cell with vacuum) to 5.3 min (78 atoms, 32 k-points, cell with vacuum) on 16 vCPUs, summing to 13 min.", "Together these used 9.9 vCPU-hours and 10 s of an H100.", "These runs were for 7 cuts of its faces together."]}}